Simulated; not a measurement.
{"formula": "LaMgSn", "space_group": "Pnma", "property": "plasma frequency and Fermi velocity", "method": {"name": "r²SCAN", "program": "The DFT code and BoltzTraP2 26.3.1", "known_error": "In our tests on 28 metals, its plasma frequencies missed the measured ones by 13% in the median and were mostly too high, most of all in the magnets Fe and FeSn, at 1.7 and 2.6 times the measured."}, "notes": ["BoltzTraP2 interpolated the bands from 272 irreducible k-points. The sums over the Fermi surface are at 300 K, without spin–orbit coupling. The plasma frequency is Drude's, unscreened. All electrons are taken to have one mean free path λ, which isn't calculated. Correlations that make electrons heavier are left out.", "These are the figures of the magnetic order that is given, and can change much with that order.", "The remaining notes are on the crystal's structure and ground state.", "r²SCAN can give a metal moments that are too large, or that the real one lacks, and can choose the wrong order."], "structure": {"cell": {"a": 7.966, "b": 4.683, "c": 9.13}, "sites": [["La", "4c", 0.0167, 0.25, 0.1781], ["Mg", "4c", 0.154, 0.25, 0.5659], ["Sn", "4c", 0.2791, 0.25, 0.8848]], "relaxed_in": "r²SCAN", "starting_structure": "a calculated one from the Alexandria database"}, "values": {"plasma_frequency_eV": 2.18, "rms_fermi_velocity_1e5_m_per_s": 3.37, "resistivity_times_mean_free_path_1e-16_ohm_m2": 40.2, "lowest_plasma_frequency_eV": 1.77, "highest_plasma_frequency_eV": 2.49, "resistivity_times_mean_free_path_along_best_axis_1e-16_ohm_m2": 34.2, "resistivity_times_mean_free_path_along_worst_axis_1e-16_ohm_m2": 49.7, "spin_polarisation_of_current_percent": 25}, "ground_state": {"method": "r²SCAN", "program": "dft", "energy_above_hull_meV_per_atom": 7, "magnetic_order": "ferromagnetic"}, "notes_on_the_results": {"notes": ["The plasma frequency is 2.49 eV along c, 2.23 along b and 1.77 along a, with a root mean square of 2.18.", "The resistivity times λ is 34.2 × 10⁻¹⁶ Ω m² along c, 39.6 along b and 49.7 along a, with a harmonic mean of 40.2.", "The mean plasma frequency is 1.73 eV for the majority spin and 1.33 eV for the minority spin, which add in squares. In these sums the two spins have 0.15 and 0.30 states per eV and atom, with root-mean-square velocities of 4.62 and 2.53 × 10⁵ m/s. With one relaxation time, the current's spin polarisation is 25%, in favour of the majority spin.", "The remaining notes are on the crystal's structure and ground state.", "The crystal lies 7 meV per atom above another structure of this formula, one built by analogy with a form of PrMgSn, in space group I4/mmm."]}, "run_times": {"this_property": ["r²SCAN single point with band energies, 5 runs (12 atoms, 256 k-points, spin-polarised): from 32 s (bands at 52 k-points) to 69 s (bands at 320 k-points) on 16 vCPUs (AMD EPYC), summing to 4.5 min.", "BoltzTraP2, band interpolation and Boltzmann transport, 3 runs (12 atoms, 11 bands): from 3 s (52 irreducible k-points) to 4 s (272 irreducible k-points) on 4 vCPUs (AMD EPYC), summing to 10 s.", "Together these used 72 vCPU-minutes."]}}